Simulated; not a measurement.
{"formula": "AmZrF6", "space_group": "Cmme", "property": "band gap", "method": {"name": "HSE06, without phonons or spin–orbit coupling", "program": "our DFT code", "known_error": "We have no test on such magnets, and in our tests on four magnetic dioxides of actinides HSE06 missed the measured gap by 0.3 eV on average."}, "notes": ["With americium this gap may depend on the code: in our one test, of its diiodide, VASP's was 0.4 eV narrower than our DFT code's.", "Spin–orbit coupling, which is left out, splits the 5f bands of americium, and may change this gap markedly.", "HSE06 with spin–orbit coupling isn't set up here for magnets.", "Coordinates of k are in the reciprocal axes of the conventional cell.", "The remaining notes are on the crystal's structure and ground state.", "Nearly all the compounds of Am from which the hull is built are copies of like elements' compounds, so a missing competing phase is likelier than usual.", "In our tests against measurement, r²SCAN bound trivalent americium too weakly, by about 0.8 eV for each Am atom, and tetravalent by 0.4. So it can make americium divalent where it really isn't.", "r²SCAN puts the filled 5f levels of americium too high and the empty ones too low, so the real gap may be much wider than r²SCAN's, as it was by 1.5 to 2 eV in our tests of three dioxides.", "The ground state's two gaps alone don't show whether spin–orbit coupling has inverted the bands.", "r²SCAN can choose the wrong magnetic order, or give one to a crystal that really has none."], "caution": "The crystal's structure or ground state is in some doubt; see the notes after the results.", "values": {"band_gap_eV": 2.15, "gap_type": "direct", "valence_top_at": "zone-boundary point k = (0, 1, 0)", "conduction_bottom_at": "zone-boundary point k = (0, 1, 0)", "least_direct_gap_eV": 2.15, "band_gap_with_spin_orbit_eV": null}, "structure": {"cell": {"a": 7.557, "b": 11.092, "c": 5.362}, "sites": [["Am", "4g", 0, 0.25, 0.4513], ["Zr", "4a", 0.25, 0, 0], ["F", "8m", 0, 0.0735, 0.1564], ["F", "16o", 0.1895, 0.1281, 0.7413]], "relaxed_in": "r²SCAN", "starting_structure": "a guess, made by putting other elements into another crystal's structure, with its cell estimated from like compounds, by learned potentials and a fit to DFT's volumes"}, "ground_state": {"method": "r²SCAN", "program": "our DFT code", "energy_above_hull_meV_per_atom": 0, "band_gap_eV": 0.77, "band_gap_with_spin_orbit_eV": 0.28, "magnetic_order": "ferromagnetic", "kind_of_order_is_decided_in_this_method": false}, "notes_on_the_results": {"notes": ["Both edges belong to the majority spin.", "The remaining notes are on the crystal's structure and ground state.", "The magnetic order is undecided, since the lowest states are too close to rank with confidence."]}, "run_times": {"this_property": ["Our DFT code, HSE06 single point with band energies (16 atoms, 36 k-points, bands at 6 k-points, spin-polarised): 2.7 min on 16 vCPUs (AMD EPYC)."]}}